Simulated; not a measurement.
{"formula": "Ni3AuC", "space_group": "Pm-3m", "property": "Bader charges", "method": {"name": "r²SCAN, with Bader's analysis of the density", "program": "our DFT code", "known_error": "In our tests on over 100 crystals, our DFT code's and VASP's mean charges of an element differed by 0.01 e in the median, and by about 0.3 e at most, in perchlorates, where our DFT code's match a calculation with all the electrons."}, "notes": ["A Bader charge is not an oxidation state: in a salt it's usually smaller, and in an alloy it also counts how the atoms share the space.", "Our own script averages the atoms' charges, and gives any maximum of the density on a bond between two like atoms of a non-metal or metalloid to those atoms.", "Electrons between the atoms, as in an electride, count as an atom's unless the density has a maximum there.", "The values leave out spin–orbit coupling."], "caution": "The crystal's structure or ground state is in some doubt; see the notes after the results.", "structure": {"cell": {"a": 3.81}, "sites": [["Ni", "3c", 0, 0.5, 0.5], ["Au", "1a", 0, 0, 0], ["C", "1b", 0.5, 0.5, 0.5]], "relaxed_in": "r²SCAN", "starting_structure": "a calculated one from the Alexandria database"}, "values": {"mean_charges_e": {"Ni": 0.49, "Au": -0.45, "C": -1.01}, "mean_basin_volumes_Å3": {"Ni": 9.7, "Au": 18.2, "C": 8.1}}, "ground_state": {"method": "r²SCAN", "program": "our DFT code", "energy_above_hull_meV_per_atom": 114, "magnetic_order": "ferromagnetic"}, "notes_on_the_results": {"notes": ["The remaining notes are on the crystal's structure and ground state.", "DFT often gives a metal weak moments that the real one lacks, so this one's may not be real."]}, "run_times": {"this_property": ["Our DFT code, r²SCAN single point with Bader charges (5 atoms, 1,458 k-points, spin-polarised): 25 s on 4 vCPUs (Intel Xeon)."]}}